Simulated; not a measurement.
{"formula": "Al4SnSe7", "space_group": "Pc", "property": "point defect", "of": {"defect": "Sn vacancy"}, "method": {"name": "r²SCAN+rVV10 supercell at one k-point, searched from several starting structures in PBEsol, corrected for its size, and set against HSE06's band edges", "program": "VASP 6.6.1, with our DFT code for the band edges and the permittivity, and pydefect 0.10.1 for the correction"}, "notes": ["Charges from +2 to −2 were calculated, in a supercell of 48 atoms whose images lie 10.1 Å apart. There, at one mean-value k-point, away from Γ, VASP relaxed 30 defect structures with PBEsol, and then, with r²SCAN+rVV10, the best at each charge that the defect held. A relaxation stops, often at its first step in the second functional, once it is predicted to gain under 4 meV more in the first or 8 meV in the second, and that gain is counted. One that runs out of steps may have up to 50 meV left. The size correction (after Kumagai and Oba) uses a static permittivity of 7.3 to 19.4 by axis.", "Only the nearest neighbours are listed, so longer bonds may be left out.", "The remaining notes are on the crystal's structure and ground state.", "The gap in r²SCAN+rVV10 is typically 20 to 30% too narrow, by our tests."], "caution": "Some of these results are doubtful; see the notes after them.", "structure": {"cell": {"a": 7.597, "b": 6.685, "c": 13.022, "beta": 106.45}, "sites": [["Al", "2a", 0, 0.0598, 0], ["Al", "2a", 0.2489, 0.4235, 0.5067], ["Al", "2a", 0.3708, 0.2467, 0.2404], ["Al", "2a", 0.5041, 0.0722, 0.0025], ["Sn", "2a", 0.8457, 0.3657, 0.1917], ["Se", "2a", 0.0914, 0.0582, 0.1922], ["Se", "2a", 0.2144, 0.2437, 0.9266], ["Se", "2a", 0.3669, 0.4165, 0.693], ["Se", "2a", 0.4807, 0.2654, 0.4364], ["Se", "2a", 0.6058, 0.053, 0.1946], ["Se", "2a", 0.7304, 0.2618, 0.9534], ["Se", "2a", 0.958, 0.2732, 0.4354]], "relaxed_in": "r²SCAN+rVV10", "starting_structure": "a guess, made by putting other elements into another crystal's structure, and relaxing or resizing it with learned potentials"}, "values": {"stable_charges": null, "transition_levels": null, "formation_energy_with_fermi_level_at_valence_band_top_eV": null, "formation_energy_with_fermi_level_in_mid_gap_eV": null}, "ground_state": {"method": "r²SCAN+rVV10", "program": "our DFT code", "energy_above_hull_meV_per_atom": 0, "magnetic_order": "none"}, "notes_on_the_results": {"notes": ["The band edges are HSE06's, by our DFT code, 3.2 eV apart. Aligned by the mean electrostatic potential, HSE06's valence-band top lies 0.26 eV below r²SCAN+rVV10's, and its conduction-band bottom 0.16 eV above r²SCAN+rVV10's, whose gap is 2.79 eV with the supercell's settings. These values leave out spin–orbit coupling, which narrows the ground state's gap by 0.07 eV. Unless it is said below, a deep level stays put while those edges move, so its depth changes by that edge's shift.", "The defect's levels aren't settled, since at a charge of +2 and +1 the whole cell rearranged. Started from the same rearrangement, the perfect supercell gains nothing that matters in PBEsol, so the rearrangement is the defect's own, and reaches too far for this cell.", "The study goes on without counting those runs of the defect, so none of the numbers below is settled. As the Fermi level rises through the gap, the defect's charge goes from +2 to 0, then −1, then −2. (+2/0) lies 0.18 eV above the valence-band top and 3.03 eV below the conduction-band bottom. It takes more than one electron at once, but there the charge +1 lies 0.09 eV higher, so near that a negative U isn't shown. (0/−1) isn't settled: it comes out 0.35 eV above the valence-band top and 2.86 eV below the conduction-band bottom, but would move towards the trapped hole's level by as much as that one is too deep. The crossing (0/−2) doesn't depend on that, and lies 0.91 eV above the valence-band top. (−1/−2) lies 1.47 eV above the valence-band top and 1.74 eV below the conduction-band bottom: its hole traps itself on a pair of Se that were 3.78 Å apart. That comes from the closed shell's own orbital, counted from the band edge, which avoids the self-interaction that spreads such a carrier. This level moves with that edge, so HSE06's shift is no part of its depth.", "At a charge of −2, its 4 nearest Se (at first 2.78 to 3.11 Å away) move by up to 0.4 Å outwards and 0.2 Å inwards. At a charge of 0, one Se atom nearby moves 1.5 Å, and then has 2 Al at 2.32 to 2.47 Å, and two Se have formed a bond of 2.77 Å. At a charge of +2, one Se atom nearby moves 2.2 Å, into the empty site, and then has 2 Se at 2.41 to 2.49 Å. At a charge of −1 the defect has the trapped hole. It is shared by two Se, which close from 3.78 to 3.41 Å and hold 44% and 22% of its orbital.", "Formation energy, not settled: 0.77 eV with the Fermi level in mid-gap (1.80 eV at the valence-band top and −2.44 eV at the conduction-band bottom), under the conditions of growth that favour the defect most, with a chemical potential, counted from the element at 0 K, of −0.75 eV for Sn, in equilibrium with solid Al₂Se₃ (structure by analogy) and solid SnSe₂ from the Materials Project. Under the conditions that favour it least, it costs 0.75 eV more. Where the energy is below zero, the defect would form until it had moved the Fermi level.", "At a charge of −1 the defect can capture an electron from the conduction-band bottom, which frees 1.74 eV. Its luminescence isn't settled, since its levels aren't, so these numbers are only for information. The atoms then move, by 7.1 amu^½ Å in mass-weighted distance, and give 0.44 eV to phonons, so the emission peaks at 1.30 eV. Of that relaxation, 0.13 eV is the correction for the cell's size, mostly for the ions' polarisation beyond it. The motion and its forces are only those within the cell. By the forces that set off that motion, the phonons' mean energy is 33 meV, and so the Huang–Rhys factor is 13. That makes the band 0.28 eV wide at half its height in the cold, and 0.38 eV at 300 K. The two states' parabolas cross 0.96 eV up, which is the classical barrier to capture without light. Any error in HSE06's gap passes into these energies.", "At a charge of +2 and +1 at least one starting structure didn't settle, or rearranged the whole cell, and is left out. At a charge of 0 or above, the vacancy's holes can bond the anions around it in many ways. So further starting structures brought those anions together, or moved one towards the empty site. The most promising new structures, if any, were also relaxed in r²SCAN+rVV10, and count where it finds them clearly lower. A still lower one isn't ruled out. That near the valence-band top, and at so high a charge, (+2/0) may not lie in the gap at all, given the error of the correction for the cell's size.", "These further numbers aren't settled. States at a charge of +2 and +1 aren't counted, since the whole cell rearranged. If they are counted, then by r²SCAN+rVV10's own states, at +2, +1, 0, −1 and −2, without the trapped one, (+2/+1) lies 0.25 eV above the valence-band top, and (+1/0) lies 0.43 eV above the valence-band top."], "on_the_method": {"known_error": "This sort of defect wasn't checked systematically, but donors' levels deeper than 0.1 eV were 0.4 eV from measured ones on average, and anion vacancies' 0.6 eV; formation energies were 0.5 eV off for Schottky and Frenkel pairs, nearly all in halides, and a like calculation of neutral oxygen vacancies was 0.8 eV off."}}, "run_times": {"this_property": ["Our DFT code, r²SCAN single point (24 atoms, 18 k-points): 26 s on 4 vCPUs (AMD EPYC).", "Our DFT code, r²SCAN single point (24 atoms, 72 k-points): 26 s on 16 vCPUs (AMD EPYC).", "Our DFT code, r²SCAN single point with band energies, 5 runs (24 atoms): from 15 s (18 k-points, bands at 8 k-points) to 51 s (18 k-points, bands at 69 k-points) on 16 vCPUs (AMD EPYC), summing to 2.4 min.", "Our DFT code, HSE06 single point with band energies (24 atoms, 18 k-points, bands at 5 k-points): 4.8 min on 32 vCPUs (AMD EPYC).", "Our DFT code, r²SCAN DFPT Γ-point phonons, permittivity and Born charges with their ground state (24 atoms, 18 k-points, further k-points of its own for the field's response): 2.7 min on 16 vCPUs (AMD EPYC).", "Our DFT code, r²SCAN DFPT Γ-point phonons with their ground state (24 atoms, 60 k-points): 3.5 min on 16 vCPUs (AMD EPYC).", "pydefect, finite-size charge corrections, 33 runs: 2 to 4 s each on 4 vCPUs, summing to 75 s.", "Its runs, timed or not, include those on the perfect crystal, and any on an element, but not those behind its hull of competing phases."]}}